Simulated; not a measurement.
{"formula": "SmB6O8[B(OH)3](OH)5", "space_group": "P-1", "property": "relaxed structure and formation energy", "method": {"name": "r²SCAN+rVV10", "program": "our DFT code", "known_error": "On layered crystals in our tests, it missed measured formation enthalpies by 0.08 eV per atom and volumes by 1.9% on average. Its competing phases and elements may have used any of our builds. Put on one zero, their energies agreed within 0.13 meV per atom in nine of ten, but about one magnetic run in fifty ended in another state."}, "notes": ["The hull is built from a list of measured and predicted phases of these elements, in the same method. Most of those were relaxed by a learned potential and then loosely by DFT, which in a few left the potential's cell as it was.", "The formation energy leaves out zero-point energy, which matters with so much hydrogen.", "A label such as H1 counts that element's sites, in the structure's order.", "Our list of phases has no other structure of this formula, so none was compared.", "Sm is calculated as trivalent, with its 4f electrons held in the core, so their moment and levels are left out. Its PAW file is pslibrary's, regenerated with an added f projector that was set by agreement with VASP.", "Holding 4f in the core leaves false steps in formation energy from one lanthanide to the next. In our tests against measurement, and relative to La₂O₃, the sesquioxides in plain r²SCAN are bound too weakly by 0.4 eV for each Pr, 0.25 for Nd and 0.1 for Sm, and too strongly by up to 0.1 for Tb to Er and 0.2 for Tm. Gd's and Lu's, with 4f in the valence, are 0.15 and 0.2 too weak on that scale. The steps are smaller in alloys. The energy above the hull mostly cancels these steps. A frozen 4f shell overstates the lanthanides' contraction. In our r²SCAN tests against measured cells, insulators' volumes were typically 2% too large with Pr or Nd and 1 to 2% too small with Dy to Tm, against 0.5% too large with Y, La or Lu. Sm's empty 4f level may really lie below the conduction band, and narrow the gap.", "The gap in r²SCAN+rVV10 is usually too narrow, unless a real 4f level lies inside it."], "values": {"formation_energy_eV_per_atom": -2.178, "energy_above_hull_meV_per_atom": 0, "band_gap_eV": 6.5, "gap_is_direct": true, "least_direct_gap_eV": 6.5, "density_g_per_cm3": 2.85, "volume_Å3_per_atom": 8.91, "magnetic_order_without_4f_moments": "none", "dimensions_of_bonding": 2, "is_polar": false, "nearest_neighbours_Å": {"H–O": 0.97, "B–O": 1.35, "Sm–O": 2.39}, "neighbours": {"Sm": "9 O at 2.39 to 2.81 Å [1 more O at 3.33 Å]", "H1 and H3": "1 O at 0.97 to 0.98 Å, facing 1 O at 1.83 to 1.86 Å (O–H···O 160 to 171°)", "H2, H4, H5, H6 and H7": "1 O at 0.98 to 1.01 Å, facing 1 O at 1.54 to 1.73 Å (O–H···O 162 to 178°)", "H8": "1 O at 0.97 Å, facing 1 O at 2.19 Å (O–H···O 149°)", "B1, B3, B5 and B6": "4 O at 1.44 to 1.51 Å", "B2, B4 and B7": "3 O at 1.35 to 1.39 Å", "O1, O4, O9, O11 and O14": "2 B at 1.38 to 1.47 Å (119 to 125° apart) and 1 Sm at 2.39 to 2.48 Å", "O2, O6, O7, O12 and O16": "1 H at 0.98 to 1.00 Å and 1 B at 1.35 to 1.38 Å", "O3 and O15": "1 H at 0.97 Å, 1 B at 1.46 to 1.47 Å and 1 Sm at 2.44 to 2.53 Å", "O5": "2 B at 1.46 and 1.51 Å (118° apart) and 2 Sm at 2.46 and 2.81 Å", "O8": "1 H at 1.01 Å and 2 B at 1.49 and 1.50 Å (B–O–B 122°)", "O10 and O13": "2 B at 1.36 to 1.47 Å (124 to 125° apart)"}, "shortest_distances_of_other_pairs_Å": {"Sm–B": 2.98}, "lowest_mixture_of_other_formulas": [{"formula": "H3BO3", "space_group": "P3_2", "share_of_atoms": 0.438, "formation_energy_eV_per_atom": -1.633, "structure_is_from": "the Materials Project"}, {"formula": "SmB3O6", "space_group": "Pnma", "share_of_atoms": 0.312, "formation_energy_eV_per_atom": -3.038, "structure_is_from": "the Materials Project"}, {"formula": "HBO2", "space_group": "P2_1/c", "share_of_atoms": 0.25, "formation_energy_eV_per_atom": -2.038, "structure_is_from": "the Materials Project"}], "energy_above_that_mixture_meV_per_atom": -5}, "structure": {"cell": {"a": 6.792, "b": 7.124, "c": 12.28, "alpha": 92.61, "beta": 99.62, "gamma": 102.22}, "sites": [["Sm", "2i", 0.2106, 0.2401, 0.4544], ["H", "2i", 0.0427, 0.1639, 0.1348], ["H", "2i", 0.0348, 0.6083, 0.0842], ["H", "2i", 0.1297, 0.5662, 0.6447], ["H", "2i", 0.2025, 0.7405, 0.2244], ["H", "2i", 0.2741, 0.5105, 0.8746], ["H", "2i", 0.3938, 0.2356, 0.0875], ["H", "2i", 0.45, 0.1728, 0.9099], ["H", "2i", 0.4845, 0.9735, 0.6366], ["B", "2i", 0.0661, 0.8295, 0.3625], ["B", "2i", 0.1212, 0.0071, 0.7801], ["B", "2i", 0.2655, 0.7561, 0.5447], ["B", "2i", 0.2808, 0.6666, 0.0144], ["B", "2i", 0.3231, 0.2941, 0.7073], ["B", "2i", 0.3432, 0.6241, 0.3681], ["B", "2i", 0.4091, 0.4014, 0.225], ["O", "2i", 0.0443, 1.0005, 0.3055], ["O", "2i", 0.1005, 0.8993, 0.8667], ["O", "2i", 0.1217, 0.6923, 0.6191], ["O", "2i", 0.1261, 0.3042, 0.6392], ["O", "2i", 0.1659, 0.8932, 0.4771], ["O", "2i", 0.1878, 0.5276, 0.9301], ["O", "2i", 0.1752, 0.6935, 0.098], ["O", "2i", 0.2059, 0.7388, 0.3068], ["O", "2i", 0.2859, 0.5915, 0.4743], ["O", "2i", 0.3018, 0.1338, 0.7782], ["O", "2i", 0.302, 0.4333, 0.308], ["O", "2i", 0.3209, 0.2498, 0.1495], ["O", "2i", 0.4107, 0.4735, 0.7796], ["O", "2i", 0.4494, 0.2703, 0.6243], ["O", "2i", 0.4751, 0.8479, 0.5999], ["O", "2i", 0.4765, 0.7653, 0.0172]], "relaxed_in": "r²SCAN+rVV10", "before_relaxation": {"source": "a calculated one from the Materials Project", "space_group": "P-1", "cell": {"a": 6.876, "b": 7.263, "c": 12.869, "alpha": 94.83, "beta": 98.24, "gamma": 102.18}, "sites": [["Sm", "2i", 0.2203, 0.2367, 0.4552], ["H", "2i", 0.0425, 0.1576, 0.1541], ["H", "2i", 0.0464, 0.5965, 0.0881], ["H", "2i", 0.1225, 0.5843, 0.6373], ["H", "2i", 0.2089, 0.7275, 0.2322], ["H", "2i", 0.2655, 0.5228, 0.8738], ["H", "2i", 0.3988, 0.2379, 0.0946], ["H", "2i", 0.4392, 0.1832, 0.9098], ["H", "2i", 0.4772, 0.9817, 0.6241], ["B", "2i", 0.0682, 0.8215, 0.3662], ["B", "2i", 0.1162, 0.0208, 0.7678], ["B", "2i", 0.2626, 0.7591, 0.5391], ["B", "2i", 0.2881, 0.6603, 0.0194], ["B", "2i", 0.3169, 0.302, 0.6995], ["B", "2i", 0.3443, 0.6156, 0.3706], ["B", "2i", 0.4236, 0.3943, 0.234], ["O", "2i", 0.0505, 0.9873, 0.3113], ["O", "2i", 0.0987, 0.908, 0.8465], ["O", "2i", 0.1127, 0.7039, 0.6088], ["O", "2i", 0.1254, 0.3025, 0.6296], ["O", "2i", 0.1757, 0.8938, 0.4735], ["O", "2i", 0.1863, 0.5372, 0.9318], ["O", "2i", 0.1873, 0.6785, 0.1041], ["O", "2i", 0.1984, 0.7155, 0.3091], ["O", "2i", 0.2844, 0.5904, 0.4727], ["O", "2i", 0.2934, 0.1507, 0.7691], ["O", "2i", 0.3159, 0.423, 0.3159], ["O", "2i", 0.33, 0.2496, 0.1566], ["O", "2i", 0.3945, 0.4856, 0.7682], ["O", "2i", 0.4515, 0.273, 0.6221], ["O", "2i", 0.468, 0.8501, 0.5958], ["O", "2i", 0.4841, 0.7552, 0.0208]]}}, "notes_on_the_results": {"notes": ["DFT reaches this structure both by itself and after a learned potential has taken the relaxation's first steps. No distortion of lower symmetry was looked for, except any that an order of spins or orbitals brings, so the crystal may be unstable against one.", "Through its 9 O, Sm shares edges with 1 Sm and 5 B, and corners with 6 B. Through its 3 to 4 O, each B shares edges with 0 to 2 Sm, and corners with 0 to 3 Sm and 0 to 4 B (B–O–B 118 to 125°).", "The strongest bonds, judged by their lengths, form layers and separate H₃BO₃ groups, and the shortest contact between those is H–O at 1.54 Å. Between atoms other than H it is O–O at 2.54 Å.", "The formation energy is relative to rhombohedral Sm, H₂ molecules, α-rhombohedral B and O₂ molecules.", "The SmB₃O₆ in the mixture lies 22 meV per atom below a measured form, which is in space group C2/c (COD 1510947).", "The relaxed crystal is itself among the listed phases, one from the Materials Project, and the Materials Project or the COD lists a sample in its space group.", "No moments survive from a start with parallel spins.", "The band gap is direct, at Γ. The valence bands are as high at the zone-boundary point k = (0, 0, 0.5), to within 0.01 eV. Here k is in the reciprocal axes of the conventional cell."]}, "run_times": {"relaxation_and_ground_state": ["The learned potential PET-OMat, first guess at the structure, which DFT may not use (64 atoms): 24 s on 4 vCPUs (Intel Xeon).", "Our DFT code, r²SCAN+rVV10 single point (64 atoms, 18 k-points, spin-polarised): 52 s on 4 vCPUs (Intel Xeon 6975P-C).", "Our DFT code, r²SCAN+rVV10 single point (64 atoms, 18 k-points, spin-polarised): 20 s on 16 vCPUs (AMD EPYC).", "Our DFT code, r²SCAN+rVV10 relaxation, 4 runs (64 atoms): from 9 s (12 k-points, 5 steps) to 33 s (80 k-points, 2 steps) on 16 vCPUs, summing to 98 s.", "Our DFT code, r²SCAN+rVV10 single point with band energies, 2 runs (64 atoms, 24 k-points): 24 s (bands at 29 k-points) and 53 s (bands at 103 k-points) on 16 vCPUs (Intel Xeon).", "Together these used 57 vCPU-minutes."]}}